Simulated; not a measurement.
{"formula": "MnH2P2O7", "space_group": "C2/c", "property": "band gap and magnetic moments under pressure", "method": {"name": "r²SCAN+U (U = 1.7 eV on Mn), from cells of slightly less and more volume with the shape and atoms relaxed, at 0 K", "program": "dft", "known_error": "In our tests of r²SCAN on nine mostly stiff crystals without moments, the gap's dE/d ln V was on average 1.0 eV from the measured one and its dE/dP 7 meV per GPa, though a soft crystal's error per GPa can be many times that, and those tests say nothing of a magnet's slopes."}, "notes": ["The remaining notes are on the crystal's structure and ground state.", "In our tests on oxides of divalent Mn or Ni, the gap in r²SCAN with a U was mostly too narrow, by up to 1.8 eV.", "r²SCAN+U can choose the wrong magnetic order, or give one to a crystal that really has none."], "caution": "Some of these results are doubtful; see the notes after them.", "values": {"gap_slope_with_pressure_meV_per_GPa": -10.8, "gap_slope_with_log_volume_eV": 0.64, "least_direct_gap_slope_with_log_volume_eV": 0.61, "log_moment_slope_with_log_volume": 0.02, "hydrostatic_bulk_modulus_GPa": 59.2}, "structure": {"cell": {"a": 7.107, "b": 7.893, "c": 9.412, "beta": 101.03}, "sites": [["Mn", "4a", 0, 0, 0], ["H", "8f", 0.2016, 0.2947, 0.1417], ["P", "8f", 0.1686, 0.3774, 0.687], ["O", "4e", 0, 0.5303, 0.25], ["O", "8f", 0.0935, 0.2246, 0.6033], ["O", "8f", 0.1807, 0.1745, 0.1725], ["O", "8f", 0.2439, 0.0158, 0.8889]], "relaxed_in": "r²SCAN+U (U = 1.7 eV on Mn)", "starting_structure": "a calculated one from the Materials Project"}, "ground_state": {"method": "r²SCAN+U", "program": "dft", "energy_above_hull_meV_per_atom": 0, "band_gap_eV": 4.72, "magnetic_order": "antiferromagnetic"}, "notes_on_the_results": {"notes": ["With 2% less and more volume (steps of 0.02 in ln V), and the shape and atoms relaxed, in the same magnetic order, the pressure changes by +1.25 and −1.11 GPa, which is a bulk modulus of 59.2 GPa. Each 1% of volume changes a by 0.26%, b by 0.26% and c by 0.42%, and the angles too.", "The r²SCAN+U gap changes by −13 meV when squeezed and by +12 meV when stretched, so dE/d ln V is 0.64 eV and dE/dP is −10.8 meV per GPa.", "The least direct gap changes by −12 meV when squeezed and by +12 meV when stretched, so its dE/d ln V is 0.61 eV and its dE/dP is −10.3 meV per GPa.", "The integral of the spin density's size, which is 0.41 μB per atom, changes by −0.04% when squeezed and by +0.04% when stretched, so d ln m/d ln V is 0.02.", "A slope of under 1 eV in the volume is within the method's error, so even its sign is unsure."]}, "run_times": {"this_property": ["r²SCAN+U relaxation in a fixed cell, 7 runs (48 atoms, 72 k-points, spin-polarised): from 53 s (2 steps) to 2.8 min (8 steps) on 16 vCPUs (AMD EPYC), summing to 12 min.", "r²SCAN+U single point with band energies, 3 runs (48 atoms, 72 k-points, spin-polarised): from 43 s (bands at 28 k-points) to 57 s (bands at 41 k-points) on 16 vCPUs (AMD EPYC), summing to 2.6 min.", "Together these used 4.0 vCPU-hours."]}}